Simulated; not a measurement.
{"formula": "EuHfF7", "space_group": "P2_1", "property": "magnetic ground state among collinear orders", "method": {"name": "r²SCAN", "program": "dft", "known_error": "On compounds whose moments are Eu's in our tests, it told rightly whether a magnet has a net moment or is an antiferromagnet in 40 of 65, gave a net moment to 25 of the 51 antiferromagnets, and gave moments to all 6 that have no magnetic order. Its competing phases and elements may have used any of our builds. Put on one zero, their energies agreed within 0.13 meV per atom in nine of ten, but about one magnetic run in fifty ended in another state."}, "notes": ["The moments are spins alone, and a site's is that within a sphere whose radius is about 0.4 of its atom's shortest bond.", "The values with spin–orbit coupling rest on a further run, with no atom moved and the spins started along c. All the others leave it out.", "r²SCAN puts Eu's filled 4f levels too high, which narrows the gap of a compound of divalent Eu or closes it, and its volume can be 5% too small. It also binds trivalent Eu too weakly, by about 0.6 eV for each Eu atom beyond its usual error, in our test against measurement.", "Beside the open 4f shell of trivalent Ce, Eu or Yb, the gap in r²SCAN usually opens at the 4f levels, and was 4 to 8 times too narrow in our tests on five oxides.", "With spin–orbit coupling a gap in r²SCAN is usually too narrow, so it needn't be nearer the real one than the gap without."], "caution": "Some of these results are doubtful; see the notes after them.", "values": {"magnetic_order": "ferromagnetic", "kind_of_order_is_decided_in_this_method": false, "net_moment_μB_per_formula_unit": 6.0, "magnetisation_T": 0.49, "site_moments_μB": {"Eu": 5.86}, "with_spin_orbit": {"sizes_of_spin_moments_μB": {"Eu": 5.84}, "net_spin_moment_μB_per_formula_unit": 5.98}, "without_it_on_the_same_k_points": {"sizes_of_spin_moments_μB": {"Eu": 5.86}, "net_spin_moment_μB_per_formula_unit": 6.0}, "list_of_orders": [{"order": "parallel spins", "energy_meV_per_magnetic_atom": 0}, {"order": "spins opposed in none of the Eu–Eu pairs at 4.36 Å, none at 6.15 Å and all at 6.56 Å", "energy_meV_per_magnetic_atom": 0.0}, {"order": "spins opposed in none of the Eu–Eu pairs at 4.36 Å, all at 6.15 Å and none at 6.56 Å", "energy_meV_per_magnetic_atom": 0.0}, {"order": "spins opposed in none of the Eu–Eu pairs at 4.36 Å, all at 6.15 Å and all at 6.56 Å", "energy_meV_per_magnetic_atom": 0.1}, {"order": "spins opposed in all of the Eu–Eu pairs at 4.36 Å, none at 6.15 Å and none at 6.56 Å", "energy_meV_per_magnetic_atom": 1.1}]}, "structure": {"cell": {"a": 6.154, "b": 5.775, "c": 8.298, "beta": 102.7}, "sites": [["Eu", "2a", 0.154, 0, 0.1878], ["Hf", "2a", 0.3142, 0.9901, 0.7254], ["F", "2a", 0.0494, 0.3125, 0.0269], ["F", "2a", 0.0703, 0.2234, 0.7132], ["F", "2a", 0.1025, 0.7216, 0.7068], ["F", "2a", 0.2649, 0.0002, 0.4795], ["F", "2a", 0.3596, 0.9855, 0.9713], ["F", "2a", 0.4483, 0.2512, 0.2661], ["F", "2a", 0.4409, 0.7258, 0.2565]], "relaxed_in": "r²SCAN", "starting_structure": "a calculated one from the Materials Project"}, "ground_state": {"method": "r²SCAN", "program": "dft", "energy_above_hull_meV_per_atom": 18}, "notes_on_the_results": {"notes": ["By their coarse meshes of k-points, the list's energies can be several meV off.", "Its Eu has a moment of about 6 μB, which marks it as trivalent, or nearly so. The real trivalent ion has no moment in its ground state, since its orbital moment, which is left out here, cancels its spin. r²SCAN also puts its one empty majority-spin 4f level at or just above the Fermi level, which closes any real gap or makes it far too narrow.", "The magnetic order is undecided, since the lowest states are too close to rank with confidence. One of them has opposed spins and no net moment, and the values are for another. The pairs that F bridges at over 140° are Eu–F–Eu at 4.36 Å (155°).", "This is the lowest state found from ten collinear starts. The list's distances and energies, per Eu, are from rougher runs with fewer k-points, on the structure relaxed from parallel spins. With the full k-points, and relaxed only where that promised a gain, the best other state lies within 0.1 meV per Eu of it. In the rougher runs, an opposed order at +1.1 meV per Eu has a gap in r²SCAN that is 0.10 eV wider than parallel spins'. The list leaves out further states, from +0.6 up."]}}